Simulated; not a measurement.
{"formula": "Ba3Fe3Se7", "space_group": "P6_3mc", "property": "orbital make-up of the electronic states", "method": {"name": "r²SCAN+rVV10, with Löwdin's projections of the states", "program": "our DFT code", "known_error": "In our tests on 61 crystals, our DFT code and VASP agreed within 0.05 eV on a centre and 1 point on a share nine times in ten, but another choice of orbitals often changes a share by 10 to 60% of itself, and typically moves a centre by 0.1 eV, or by 0.3 for an early metal's d and 0.7 for a metal's p."}, "notes": ["Our DFT code projects the states on free atoms' orbitals, made orthogonal by Löwdin's method, and our own script averages over energy, so counts and shares are approximate.", "A shell's centre is the mean energy of the middle 80% of its filled states, over all its element's atoms, and its marks are the means around their 10% and 90% points. Its count includes its share of the bonds, so a formally empty shell has one too.", "Energies are from the valence-band top, and states are counted down to −12 eV, or −17 for Ba 5p and Se 4p. A shell may have gaps between its marks, so its centre is a mean and needn't be a level. Weight in a distant band can pull a mark far out, and the centre too.", "The shares of the highest filled and the lowest empty state are means over any states that are degenerate with them. Those within 0.3 eV can differ, since a flatter band nearby can outweigh that state.", "The rest of the states lies in shells that aren't named, such as most elements' outer s, or in no orbital, as between the atoms. Most metals' empty p shells aren't projected on, so their neighbours' counts and shares take in part of that weight.", "The empty d shell of Ba is projected on for the shares, and not for the counts.", "The d shell of Ba is wide enough to take in part of the neighbours' states, so its weight in the filled states can be too high.", "These states are calculated without spin–orbit coupling, which would split Ba 5p and Se 4p.", "The remaining notes are on the crystal's structure and ground state.", "A non-collinear magnetic order, of which none was calculated, may be lower.", "Without a U, the gap in r²SCAN+rVV10 of a compound with moments on an open d shell can be several times too narrow.", "r²SCAN+rVV10 can choose the wrong magnetic order, or give one to a crystal that really has none."], "caution": "The crystal's structure or ground state is in some doubt; see the notes after the results.", "structure": {"cell": {"a": 10.895, "c": 7.289}, "sites": [["Ba", "6c", 0.1854, 0.8146, 0], ["Fe", "6c", 0.2482, 0.7518, 0.4856], ["Se", "2b", "1/3", "2/3", 0.7391], ["Se", "6c", 0.1308, 0.8692, 0.5811], ["Se", "6c", 0.4556, 0.5444, 0.3122]], "relaxed_in": "r²SCAN+rVV10", "starting_structure": "a measured one from the Crystallography Open Database"}, "values": {"filled_shells": {"Ba 5p": {"electrons_per_atom": 6.0, "centre_eV": -12.58, "lower_mark_eV": -13.2, "upper_mark_eV": -11.6}, "Fe 3d": {"electrons_per_atom": 6.3, "centre_eV": -3.44, "lower_mark_eV": -4.8, "upper_mark_eV": -0.8}, "Se 4p": {"electrons_per_atom": 5.0, "centre_eV": -2.12, "lower_mark_eV": -4.3, "upper_mark_eV": -0.7}}, "shares_within_0.3_eV_of_the_valence_band_top_percent": {"Fe 3d": 47, "Se 4p": 45, "Ba 5d": 4, "the rest": 4}, "shares_within_0.3_eV_of_the_conduction_band_bottom_percent": {"Fe 3d": 72, "Se 4p": 19, "Ba 5d": 5, "the rest": 4}, "shares_of_the_highest_filled_state_percent": {"Se 4p": 66, "Fe 3d": 29, "Ba 5d": 3, "the rest": 3}, "shares_of_the_lowest_empty_state_percent": {"Fe 3d": 73, "Se 4p": 18, "Ba 5d": 5, "the rest": 3}}, "ground_state": {"method": "r²SCAN+rVV10", "program": "our DFT code", "energy_above_hull_meV_per_atom": 0, "magnetic_order": "antiferromagnetic"}, "notes_on_the_results": {"notes": ["The highest energy at which Ba 5p holds most of the states is −12.20 eV, with no empty range between that and the next filled states.", "The remaining notes are on the crystal's structure and ground state.", "In its magnetic order, a distortion strains the crystal by up to 1.6% and shifts atoms by up to 0.08 Å, which is averaged out in the structure that is given."]}, "run_times": {"this_property": ["Our DFT code, r²SCAN+rVV10 single point with density of states, 2 runs (26 atoms, 36 k-points, 288-point k-mesh for the density of states, spin-polarised): 15 min each on 16 vCPUs (AMD EPYC).", "Of these, the runs added for the analysis of the shells (methods run: r²SCAN+rVV10) used 4.1 vCPU-hours.", "Of these, the runs added for the analysis of the band edges (methods run: r²SCAN+rVV10) used 4.0 vCPU-hours.", "A calculation may also rest on runs that weren't added for it."]}}